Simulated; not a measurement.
{"formula": "CaIr2O6", "space_group": "P-31m", "property": "band gap", "method": {"name": "HSE06, without phonons or spin–orbit coupling", "program": "The DFT code (and the DFT code for the ground state's spin–orbit coupling)", "known_error": "In our one test on a magnet of a 4d or 5d metal HSE06's gap was about 2 eV wider than the measured one, and in 44 magnetic insulators of 3d metals it missed by 0.7 eV on average."}, "notes": ["Whether the gap is direct is judged in the zone of the magnetic cell, which is twice as large as the crystal's primitive cell and folds its bands.", "HSE06 with spin–orbit coupling isn't set up here for magnets.", "Spin–orbit coupling, which is left out, may change this gap.", "An atomic sphere holds only a third to three quarters of a 4d or 5d ion's spin.", "The remaining notes are on the crystal's structure and ground state.", "The ground state's two gaps alone don't show whether spin–orbit coupling has inverted the bands.", "The magnetic orders were compared without spin–orbit coupling, which is strong on Ir, and can change which is lowest.", "r²SCAN can choose the wrong magnetic order, or give one to a crystal that really has none."], "caution": "Some of these results are doubtful; see the notes after them.", "structure": {"cell": {"a": 5.214, "c": 4.92}, "sites": [["Ca", "1a", 0, 0, 0], ["Ir", "2d", "1/3", "2/3", 0.5], ["O", "6k", 0.3651, 0, 0.2882]], "relaxed_in": "r²SCAN", "starting_structure": "a calculated one, made by putting other elements into a structure from the Materials Project or the Crystallography Open Database and relaxing it with the learned potential PET-OMat"}, "values": {"band_gap_eV": 1.46, "gap_type": "indirect, but nearly direct", "least_direct_gap_eV": 1.49, "band_gap_with_spin_orbit_eV": null, "sizes_of_the_largest_moments_within_atomic_spheres_μB": {"Ir": 0.82, "O": 0.26}}, "ground_state": {"method": "r²SCAN", "program": "The DFT code, and the DFT code for spin–orbit coupling, in r²SCAN's locally collinear form", "energy_above_hull_meV_per_atom": 14, "band_gap_eV": 0.47, "band_gap_with_spin_orbit_eV": 0.23, "magnetic_order": "antiferromagnetic", "kind_of_order_is_decided_in_this_method": false}, "notes_on_the_results": {"notes": ["HSE06 can hold up moments and open a false gap in a compound of a 4d or 5d metal that is really a metal, as many ruthenates and molybdates are.", "The remaining notes are on the crystal's structure and ground state.", "Another structure of this formula, one built by analogy with a form of CaTa₂O₆, in space group Pnma, lies 11 meV per atom below the crystal.", "The magnetic order is undecided, since the states that were compared may fill their orbitals differently.", "In its magnetic order, a distortion strains the crystal by up to 1.4% and shifts atoms by up to 0.02 Å, which is averaged out in the structure that is given.", "By the formula's charges, its Ir has four 5d electrons, and in an octahedron spin–orbit coupling usually leaves such an ion with no moment (J = 0). So the real crystal may well have no moments on Ir, and no order of them. In our tests K₂OsBr₆ and Ba₂YIrO₆ kept their moments even with the coupling, though both are really non-magnetic (Warzanowski et al., doi:10.1103/PhysRevB.108.125120, 2023; and Hammerath et al., arXiv:1707.06027, 2017).", "The two runs' gaps are 0.23 eV with the coupling and 0.49 eV without it. The gap with the coupling is given as it stands, so its difference from the ground state's own gap includes the change of PAW data. The spins' common axis was held where it started, and another may be lower in energy.", "With spin–orbit coupling, Ir's spin density can point many ways within each atom, and r²SCAN has no unique form for that. The run with it takes the locally collinear form, which follows the spin's direction at each point. The gap and Ir's spin can depend strongly on that choice, and on the code. The projected form, which is the DFT code's default and takes only the spin along one axis, tends to give narrower gaps, and the multicollinear form wider ones. None is known to be the most accurate."]}, "run_times": {"this_property": ["HSE06 single point with band energies (18 atoms, 36 k-points, bands at 7 k-points, spin-polarised): 4.3 min on 16 vCPUs (Intel Xeon)."]}}